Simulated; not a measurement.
{"formula": "MnNi4Ga", "space_group": "C2/m", "property": "altermagnetism and spin splitting", "method": {"name": "r²SCAN", "program": "dft", "known_error": "Its classing of a given order agreed with a second analysis for all 137 antiferromagnets in our tests, so it is as sure as the calculated order and structure."}, "notes": ["The remaining notes are on the crystal's structure and ground state.", "r²SCAN can give a metal moments that are too large, or that the real one lacks, and can choose the wrong order."], "values": {"is_altermagnet": false, "largest_spin_moment_within_a_sphere_μB": 3.46}, "structure": {"cell": {"a": 4.283, "b": 7.699, "c": 4.287, "beta": 105.47}, "sites": [["Mn", "2a", 0, 0, 0], ["Ni", "4g", 0, 0.3328, 0], ["Ni", "4h", 0, 0.1675, 0.5], ["Ga", "2d", 0, 0.5, 0.5]], "relaxed_in": "r²SCAN", "starting_structure": "a calculated one from the Alexandria database"}, "ground_state": {"method": "r²SCAN", "program": "dft", "energy_above_hull_meV_per_atom": 79, "magnetic_order": "antiferromagnetic"}, "notes_on_the_results": {"notes": ["In the calculated order, spins are parallel out to 4.28 Å, and opposed in all of the Mn–Mn pairs at 4.40 Å and in none at 5.19 Å. The real crystal's pattern can be another.", "It isn't an altermagnet, since a translation takes one spin's atoms to the other's, which makes the two spins' bands the same at every k-point. None of the orders that were searched is one."]}}